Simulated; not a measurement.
{"formula": "Al2CrCl8", "space_group": "Pca2_1", "property": "effective masses", "method": {"name": "r²SCAN+U+rVV10 without spin–orbit coupling or phonons, as the bare bands' conductivity masses, averaged over each edge's carriers at 300 K", "program": "The DFT code and BoltzTraP2 26.3.1"}, "notes": ["A carrier's mass is the harmonic mean over directions.", "The distance to the next band is the least at one k-point, among the states within 0.1 eV of the edge.", "A density-of-states mass is that of one band with both spins which would hold as many carriers.", "The moments are held in their order, which a real crystal may have lost at 300 K. Another order, even of nearly the same energy, can halve or double a heavy mass.", "Values are capped at 50 mₑ. A heavier mass is only rough, and the interpolation's noise can make it far too light.", "These masses can depend strongly on the U, and with the same U two codes differed by a quarter in one of our tests. Real carriers in such a crystal may hop as small polarons, which are left out.", "Coordinates of k are in the reciprocal axes of the conventional cell.", "The remaining notes are on the crystal's structure and ground state.", "In our tests on five chlorides and bromides, the gap in r²SCAN with a U was up to 1.5 eV too narrow.", "r²SCAN+U+rVV10 can choose the wrong magnetic order, or give one to a crystal that really has none."], "caution": "Some of these results are doubtful; see the notes after them.", "values": {"electron_mass_mₑ": 30, "electron_masses_by_direction_mₑ": {"along c": 14, "along a": 43, "along b": "over 50"}, "electron_density_of_states_mass_mₑ": 12, "effective_density_of_conduction_states_at_300_K_per_cm3": 1.1e+21, "conduction_bottom_at": "zone-boundary point k = (0.5, 0, 0)", "distance_to_the_next_conduction_band_of_its_spin_eV": 0.0, "distance_to_the_conduction_bottom_of_the_other_spin_eV": 1.87, "hole_mass_mₑ": 24, "hole_masses_by_direction_mₑ": {"along a": 16, "along b": 22, "along c": "over 50"}, "hole_density_of_states_mass_mₑ": 6.1, "effective_density_of_valence_states_at_300_K_per_cm3": 3.7e+20, "valence_top_at": "Γ", "distance_to_the_next_valence_band_of_its_spin_eV": 0.0, "distance_to_the_valence_top_of_the_other_spin_eV": 1.84}, "structure": {"cell": {"a": 14.808, "b": 5.983, "c": 12.67}, "sites": [["Al", "4a", 0.0099, 0.1192, 0], ["Al", "4a", 0.2388, 0.6255, 0.1822], ["Cr", "4a", 0.1257, 0.2528, 0.591], ["Cl", "4a", 0.0071, 0.4744, 0.0006], ["Cl", "4a", 0.0066, 0.0174, 0.66], ["Cl", "4a", 0.1233, 0.9892, 0.9227], ["Cl", "4a", 0.1166, 0.018, 0.436], ["Cl", "4a", 0.1253, 0.4982, 0.2602], ["Cl", "4a", 0.1346, 0.4879, 0.746], ["Cl", "4a", 0.2452, 0.4872, 0.5224], ["Cl", "4a", 0.2422, 0.9808, 0.182]], "relaxed_in": "r²SCAN+U+rVV10 (U = 1 eV on Cr)", "starting_structure": "a calculated one from the Materials Project"}, "ground_state": {"method": "r²SCAN+U+rVV10", "program": "dft", "energy_above_hull_meV_per_atom": 21, "magnetic_order": "ferromagnetic", "kind_of_order_is_decided_in_this_method": false}, "notes_on_the_results": {"notes": ["The conduction band comes within 0.02 eV of its bottom at Γ too.", "Electrons, whose edge lies at the zone-boundary point k = (0.5, 0, 0): 14.3 mₑ along c, 43.2 along a and 190 along b, with a harmonic mean of 30.5. Their band comes within 0.02 eV of that edge at Γ, where the gap counts as direct. Their density-of-states mass, that of one band with both spins which would hold as many carriers as all their valleys do, is 12.1 mₑ. Two bands of one spin meet at the edge, to within 5 meV. The other spin's edge lies about 1.87 eV higher.", "Holes, whose edge lies at Γ: 16.2 mₑ along a, 21.7 along b and 66 along c, with a harmonic mean of 24.4. Their density-of-states mass, that of one band with both spins which would hold as many carriers as all their valleys do, is 6.07 mₑ. At the edge's own wavevector, the next band of its spin lies 0.04 eV lower. Among the states within 0.1 eV of the edge, that vertical distance falls to zero. The other spin's edge lies about 1.84 eV lower.", "The gap of these bands, 1.76 eV, is well under HSE06's, 3.49, but HSE06 can overstate the gaps of such compounds, so either may be the nearer.", "A check of the slopes at some points suggests that the interpolation makes the electrons about 8% too heavy.", "The remaining notes are on the crystal's structure and ground state.", "An estimate puts this formula's other structure higher. It rests on a stored DFT result in the DFT code's r²SCAN+U, shifted by a fit to the scale of the DFT code's r²SCAN+U+rVV10. Only the shift depends on a structure that a learned potential relaxed.", "The magnetic order is undecided, since the lowest states are too close to rank with confidence."], "on_the_method": {"known_error": "We have no test on magnets or on bands as narrow as its electrons' and holes', whose masses depend strongly on the functional and the U, and whose real carriers often hop as small polarons."}}, "run_times": {"this_property": ["r²SCAN+U+rVV10 single point with band energies, 8 runs (44 atoms, 48 k-points, spin-polarised): from 54 s (bands at 1 k-point) to 8.8 min (bands at 160 k-points) on 16 vCPUs, summing to 35 min.", "BoltzTraP2, band interpolation and Boltzmann transport (44 atoms, 8 bands, 89 irreducible k-points): 3 s on 4 vCPUs (AMD EPYC).", "Together these used 9.4 vCPU-hours."]}}